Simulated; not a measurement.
{"formula": "Ca8RuIn2", "space_group": "C2/m", "property": "relaxed structure and formation energy", "method": {"name": "r²SCAN", "program": "dft", "known_error": "On alloys and other crystals with few anions or none in our tests, it missed measured formation enthalpies by 0.05 eV per atom and volumes by 1.5% on average. Its competing phases and elements may have used any of our builds. Put on one zero, their energies agreed within 0.13 meV per atom in nine of ten, but about one magnetic run in fifty ended in another state."}, "notes": ["A learned potential took the relaxation's first steps, and DFT finished it. No distortion of lower symmetry was looked for, except any that an order of spins or orbitals brings, so the crystal may be unstable against one.", "The hull is built from a list of measured and predicted phases of these elements, in the same method. Most of those were relaxed by a learned potential and then loosely by DFT, which in a few left the potential's cell as it was.", "In our tests the cohesive energies of 22 transition metals missed by 0.4 eV per atom on average, and a compound carries its elements' errors in proportion.", "The states at the Fermi level are averaged over about 0.1 eV.", "A label such as Ca1 counts that element's sites, in the structure's order.", "The formation energy is relative to fcc Ca, hcp Ru and tetragonal In.", "Our list of phases has no other structure of this formula, so none was compared.", "The calculation leaves out spin–orbit coupling, which is strong on Ru, and can change or remove the moments, and with them the order and any gap.", "r²SCAN can give a metal moments that are too large, or that the real one lacks, and can choose the wrong order."], "caution": "Some of these results are doubtful; see the notes after them.", "values": {"formation_energy_eV_per_atom": -0.215, "energy_above_hull_meV_per_atom": 67, "cohesive_energy_eV_per_atom": 2.74, "band_gap_eV": 0.0, "states_at_fermi_level_per_eV_per_atom": 0.51, "unenhanced_sommerfeld_coefficient_mJ_per_K2_per_mol_of_atoms": 1.21, "density_g_per_cm3": 3.15, "volume_Å3_per_atom": 31.19, "magnetic_order": "antiferromagnetic", "kind_of_order_is_decided_in_this_method": true, "net_moment_μB_per_formula_unit": 0.0, "dimensions_of_bonding": 3, "is_polar": false, "nearest_neighbours_Å": {"Ca–Ru": 2.87, "Ca–In": 3.23}, "neighbours": {"Ca1": "1 Ru at 2.87 Å, 2 In at 3.46 Å and 7 Ca at 3.46 to 3.81 Å", "Ca2": "1 Ru at 2.90 Å, 3 In (1 at 3.34 and 2 at 3.42 Å) and 6 Ca at 3.55 to 3.64 Å", "Ca3": "3 In (1 at 3.23 and 2 at 3.46 Å) and 8 Ca at 3.57 to 3.96 Å", "Ca4": "2 Ru at 3.21 Å, 1 In at 3.25 Å and 8 Ca at 3.32 to 4.03 Å", "Ru": "8 Ca (2 at 2.87, 2 at 2.90 and 4 at 3.21 Å) [distorted cube]", "In": "9 Ca at 3.23 to 3.46 Å"}, "lowest_mixture_of_other_formulas": [{"formula": "Ca8In3", "space_group": "P-1", "share_of_atoms": 0.667, "formation_energy_eV_per_atom": -0.423, "structure_is_from": "the Materials Project"}, {"formula": "Ca", "share_of_atoms": 0.242}, {"formula": "Ru", "share_of_atoms": 0.091}], "energy_above_that_mixture_meV_per_atom": 67}, "structure": {"cell": {"a": 18.412, "b": 5.499, "c": 7.234, "beta": 110.47}, "sites": [["Ca", "4i", 0.0964, 0, 0.4084], ["Ca", "4i", 0.1483, 0, 0.9425], ["Ca", "4i", 0.2958, 0, 0.7226], ["Ca", "4i", 0.4814, 0, 0.2087], ["Ru", "2a", 0, 0, 0], ["In", "4i", 0.3214, 0, 0.3035]], "relaxed_in": "r²SCAN", "before_relaxation": {"source": "a calculated one from the Alexandria database", "space_group": "C2/m", "cell": {"a": 18.474, "b": 5.508, "c": 7.234, "beta": 110.24}, "sites": [["Ca", "4i", 0.0954, 0, 0.4097], ["Ca", "4i", 0.1475, 0, 0.9433], ["Ca", "4i", 0.2957, 0, 0.7213], ["Ca", "4i", 0.4812, 0, 0.2078], ["Ru", "2a", 0, 0, 0], ["In", "4i", 0.3208, 0, 0.2999]]}}, "notes_on_the_results": {"notes": ["In its magnetic order, a distortion strains the crystal by up to 0.3%, which is averaged out in the structure that is given."]}, "run_times": {"relaxation_and_ground_state": ["The learned potential PET-MAD, first guess at the structure, which DFT may not use (11 atoms): 16 s on 4 vCPUs (AMD EPYC).", "r²SCAN single point, 2 runs (11 atoms): 13 s (120 k-points, light settings) and 35 s (36 k-points, spin-polarised) on 4 vCPUs (Intel Xeon).", "r²SCAN single point, 12 runs (spin-polarised): from 26 s (22 atoms, 60 k-points, light settings) to 1.8 min (22 atoms, 150 k-points) on 16 vCPUs (Intel Xeon), summing to 9.2 min.", "r²SCAN relaxation, 2 runs (spin-polarised): 73 s (11 atoms, 135 k-points, 5 steps) and 2.4 min (22 atoms, 4×4×4 k-mesh, 4 steps) on 16 vCPUs (Intel Xeon).", "r²SCAN single point with band energies (22 atoms, 150 k-points, bands at 202 k-points, spin-polarised): 4.3 min on 16 vCPUs (Intel Xeon).", "Together these used 4.6 vCPU-hours."]}}